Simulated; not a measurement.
{"property": "adsorption energy", "adsorbate": "isobutane", "adsorbate_name": "isobutane", "adsorbate_formula": "C4H10", "surface": "bare Cu(111)", "series": ["Adsorption of isobutane on the metals, nitrides and oxides that meet in selective deposition, changing the surface"], "definition": "The energy of the slab with one adsorbate, less those of the relaxed clean slab and the free adsorbate, so that a negative one means binding. It has no zero-point, thermal or spin–orbit term.", "method": "Plane-wave PAW DFT, with a dipole correction and Gaussian smearing of 0.2 eV, extrapolated to none. r²SCAN+rVV10 relaxed the slabs at a cutoff of 570 eV with a shifted 2×2 mesh, and their energies are single points with a shifted 4×4 mesh. rev-vdW-DF2 and vdW-DF2 each relaxed the lowest structure and its references again, with no search of its own (so a looser form may be lower in it) and with the slab scaled to its own lattice, at 510 eV (570 for vdW-DF2). The free adsorbate is in a box, at Γ with 0.01 eV of smearing, relaxed from a conformer that the learned potential OrbMol chose. The DFT code's cutoffs are the middle of a smooth edge, and its single points have its search for lower electronic states. The slab's runs have no spin.", "slab": "The slab was cut from the bulk crystal, with 4 atomic layers. The lowest 2 are held at the bulk's places. Its cell has 64 Cu, and one adsorbate on one side, which is 1.14 per nm².", "search": "The learned potential PET-MAD with D3 and another learned potential proposed poses from 240 starts and 48 further moves. DFT took a few steps in 10 trials, and went on to relax 3. The search was for the whole molecule, and didn't look for its reactions, whose products may lie much lower. Starts were put in contact, so a barrier may lie between the gas and a structure here.", "known_errors": "Against 16 measured energies of NH₃ and small organic molecules on Cu, Ag, Au and Pt, r²SCAN+rVV10 failed our check. It missed them by 0.22 eV on average (31% of their mean), always binding too strongly, and changes between like cases by 0.22 eV (42%). The other methods' errors in the energies were 11% in rev-vdW-DF2, 34% in vdW-DF2 and 55% in RPBE (4 cases). Against the RPA on its own structures, on Cu, Ru, Mo and TiN, r²SCAN+rVV10 bound molecules more strongly by 0.42 eV on average (44%, in 38 cases), and atoms and radicals by 0.45 eV (12%, in 17). rev-vdW-DF2 did so by 21% and 13%. In 70 random cases, two searches that were at least as thorough as this one differed by over 0.05 eV in five (by up to 1.2 eV, or about 50%), and in a sixth only one of them found a minimum with the molecule whole. So a lower structure is missed in a few per cent or more. In 25 cases, 1.3 to 2 times the area moved the energy by 0.02 eV on average (1%), and 0.19 at most. On ten metallic faces two more held layers moved CO's and O's energies by 0.06 eV on average (2%), and by 0.13 at most.", "adsorption_energy_eV": {"r²SCAN+rVV10": -0.5, "rev-vdW-DF2": -0.39, "vdW-DF2": -0.34}, "agreement": "The 3 functionals agree on the sign. They span 0.16 eV, or 32% of r²SCAN+rVV10's value.", "log10_of_the_desorption_rate_per_s": {"about": "Only an estimate, which takes the binding energy for the barrier. Its prefactor of 1e16 per second is assumed, and could be off by two or three powers of ten. Each 0.1 eV of error in the energy is about another, and r²SCAN+rVV10 mostly binds too strongly, so the true rate is probably higher, and may lie outside the range. A reaction may come first.", "150 °C": {"r²SCAN+rVV10": 10, "range_over_the_functionals": [10, 12]}, "300 °C": {"r²SCAN+rVV10": 12, "range_over_the_functionals": [12, 13]}}, "in_r²SCAN+rVV10": {"geometry": {"about": "A bond here is a distance within 0.4 Å of the sum of two covalent radii, or 0.3 Å with H, and a partial one within about 0.7 Å.", "binding": "Its H is near enough to the surface's Cu for a long or partial bond.", "bonds_to_the_surface": {"adsorbate H (which had bonds to 1 C) to surface Cu": {"ang": [1.94], "bond_index_ICOBI": [0.04]}}, "height_of_its_lowest_C_over_the_outermost_Cu_ang": 3.05, "its_most_changed_bonds_free_and_adsorbed_ang": {"C–H": [[1.097, 1.12], [1.092, 1.094], [1.092, 1.094], [1.092, 1.094]]}, "largest_move_in_the_slab_but_for_H_ang": {"Cu": 0.01}, "shortest_distance_to_its_periodic_images_ang": 5.76}, "parts_of_the_energy_eV": {"straining_the_slab": 0.0, "straining_the_adsorbate": 0.02, "between_its_periodic_images_without_the_slab": 0.0, "joining_the_two_in_those_shapes": -0.52}, "rVV10's_term_within_the_whole_eV": -0.33, "bader_charges_e": {"net_on_the_adsorbate's_atoms": -0.03, "at_its_closest_bonds_before_and_after": {"adsorbate H (which had bonds to 1 C)": [-0.04, -0.08], "surface Cu": [-0.03, 0.02]}}, "dipole_of_the_free_adsorbate_debye": 0.14, "work_function_clean_and_covered_eV": [4.93, 4.5], "d_band_centre_of_the_clean_site_from_the_fermi_level_eV": {"Cu": -2.61}, "other_relaxed_structures": [{"binding": "Its H is near enough to the surface's Cu for a long or partial bond.", "closest_bonds": ["adsorbate H (which had bonds to 1 C) to surface Cu, 2.32 Å"], "energy_from_the_same_zero_eV": -0.42}], "structure": {"about": "In Å, from the slab's nearest atom, with z along the outward normal.", "cell_ang": [[10.07, 0.0, 0.0], [-5.035, 8.721, 0.0], [0.0, 0.0, 27.0]], "adsorbate": ["C 1.27 0.73 3.48", "C -0.01 0.03 3.06", "C -0.04 -1.42 3.50", "C -1.25 0.79 3.47", "H 1.31 1.76 3.10", "H 1.34 0.78 4.58", "H 2.16 0.21 3.12", "H 0.00 0.02 1.94", "H 0.83 -1.97 3.14", "H -0.94 -1.93 3.13", "H -0.05 -1.49 4.60", "H -1.24 1.82 3.08", "H -1.33 0.85 4.56", "H -2.16 0.31 3.10"], "nearest_atoms_of_the_slab": ["Cu 0.00 0.00 0.00", "Cu -1.26 2.19 0.00", "Cu 1.26 2.19 0.00", "Cu -2.53 0.00 0.00", "Cu 2.53 0.00 0.00", "Cu -1.26 -2.19 0.00", "Cu 1.26 -2.19 0.00", "Cu -3.78 2.18 0.01", "Cu 3.78 2.18 0.01", "Cu 0.00 -4.36 0.01"]}}, "as_the_other_functionals_relaxed_it": {"rev-vdW-DF2": {"lattice_longer_by_percent": 1.3, "distance_from_its_H_to_Cu_ang": 2.04}, "vdW-DF2": {"lattice_longer_by_percent": 5.4, "distance_from_its_H_to_Cu_ang": 2.3}}, "orbital_levels_from_the_vacuum_eV": {"about": "An empty level within 1.2 eV of the vacuum is left out.", "r²SCAN+rVV10": {"free_adsorbate": {"highest_filled": -7.87}}}, "runs_below": "They are those on the slab with its adsorbate, and any that ran out of memory. The references' had like inputs, and are left out with their warnings. The first steps were stopped after six on purpose, which the DFT code can call a failure.", "run_times": ["relaxations with a learned potential, and not DFT (78 atoms): 19 s on one shared H100.", "search for poses with the learned potential PET-MAD-S 1.6.0 and D3 (78 atoms): 1,123 s on 16 vCPUs (AMD EPYC).", "r²SCAN+rVV10 first steps from several poses in the DFT code, 3 runs (78 atoms): 545 to 1,070 s each on 8 vCPUs (AMD EPYC).", "r²SCAN+rVV10 relaxation, 3 runs (78 atoms): 84 to 218 s each on 8 vCPUs (AMD EPYC).", "r²SCAN+rVV10 single point, 3 runs (78 atoms): 340 to 658 s each on 16 vCPUs (AMD EPYC).", "rev-vdW-DF2 relaxation (78 atoms): 643 s on 8 vCPUs (AMD EPYC).", "rev-vdW-DF2 single point (78 atoms): 132 s on 16 vCPUs (AMD EPYC).", "vdW-DF2 relaxation (78 atoms): 418 s on 8 vCPUs (AMD EPYC).", "vdW-DF2 single point (78 atoms): 141 s on 16 vCPUs (AMD EPYC)."]}